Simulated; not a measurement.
{"formula": "KLaGeS4", "space_group": "P2_1", "property": "infrared spectrum", "method": {"name": "r²SCAN+rVV10, from the harmonic vibrations at Γ and the Born charges, with the response to a field in r²SCAN", "program": "dft", "known_error": "In our tests of r²SCAN on 200 measured infrared and Raman lines of 41 crystals, half of the frequencies were within 1.6% and nine in ten within 7%, soft ones worst, but no intensity was compared with a measurement."}, "notes": ["By symmetry, the optical modes are 20A + 19B, seen in both Raman and infrared spectra.", "Only a few kinds of bond are examined in naming a mode's motion, so it may also stretch others.", "The lines are at their harmonic, transverse frequencies. Stability away from Γ wasn't calculated. Intensities are areas, averaged over directions and for a mole of the formula as it's written. A relative one has the largest as 100. Brackets give the direction of the field that is absorbed. Only the main shares of the kinetic energy are given.", "The remaining notes are on the crystal's structure and ground state.", "The gap in r²SCAN+rVV10 is typically 20 to 30% too narrow, by our tests."], "structure": {"cell": {"a": 6.664, "b": 6.704, "c": 8.609, "beta": 107.6}, "sites": [["K", "2a", 0.2311, 0, 0.4347], ["La", "2a", 0.2674, 0.0132, 0.9451], ["Ge", "2a", 0.2837, 0.4869, 0.1884], ["S", "2a", 0.0865, 0.4844, 0.3496], ["S", "2a", 0.0912, 0.4485, 0.9292], ["S", "2a", 0.481, 0.7438, 0.7661], ["S", "2a", 0.4853, 0.7549, 0.2217]], "relaxed_in": "r²SCAN+rVV10", "starting_structure": "a calculated one from the Materials Project"}, "values": {"infrared_active_lines": 39, "strongest_line_cm-1": 227, "its_intensity_km_per_mol": 327, "total_intensity_km_per_mol": 1948, "highest_polar_longitudinal_frequency_cm-1": 441, "lines": [{"frequency_cm-1": 70, "symmetry": "A (∥ b)", "relative_intensity": 2, "raman_active": true, "kinetic_energy": "K 43%, La 32%, S 18%"}, {"frequency_cm-1": 72, "symmetry": "A (∥ b)", "relative_intensity": 21, "raman_active": true, "kinetic_energy": "S 38%, K 31%, La 17%"}, {"frequency_cm-1": 73, "symmetry": "B (⊥ b)", "relative_intensity": 0, "raman_active": true, "kinetic_energy": "K 62%, S 22%"}, {"frequency_cm-1": 74, "symmetry": "A (∥ b)", "relative_intensity": 0, "raman_active": true, "kinetic_energy": "La 41%, K 36%, S 18%"}, {"frequency_cm-1": 79, "symmetry": "B (⊥ b)", "relative_intensity": 1, "raman_active": true, "kinetic_energy": "La 37%, S 26%, Ge 20%"}, {"frequency_cm-1": 82, "symmetry": "B (⊥ b)", "relative_intensity": 2, "raman_active": true, "kinetic_energy": "K 67%, La 27%"}, {"frequency_cm-1": 82, "symmetry": "A (∥ b)", "relative_intensity": 11, "raman_active": true, "kinetic_energy": "La 35%, S 30%, Ge 19%"}, {"frequency_cm-1": 88, "symmetry": "A (∥ b)", "relative_intensity": 0, "raman_active": true, "kinetic_energy": "La 41%, K 32%, S 18%"}, {"frequency_cm-1": 104, "symmetry": "B (⊥ b)", "relative_intensity": 0, "raman_active": true, "kinetic_energy": "K 36%, La 35%, S 25%"}, {"frequency_cm-1": 105, "symmetry": "A (∥ b)", "relative_intensity": 0, "raman_active": true, "kinetic_energy": "K 45%, Ge 31%, S 21%"}, {"frequency_cm-1": 110, "symmetry": "A (∥ b)", "relative_intensity": 0, "raman_active": true, "kinetic_energy": "S 88%", "motion": "turns GeS₄ groups"}, {"frequency_cm-1": 115, "symmetry": "B (⊥ b)", "relative_intensity": 0, "raman_active": true, "kinetic_energy": "S 77%, Ge 21%", "motion": "turns GeS₄ groups"}, {"frequency_cm-1": 126, "symmetry": "B (⊥ b)", "relative_intensity": 10, "raman_active": true, "kinetic_energy": "Ge 41%, La 39%, S 17%"}, {"frequency_cm-1": 127, "symmetry": "A (∥ b)", "relative_intensity": 0, "raman_active": true, "kinetic_energy": "K 69%"}, {"frequency_cm-1": 132, "symmetry": "B (⊥ b)", "relative_intensity": 29, "raman_active": true, "kinetic_energy": "K 85%"}, {"frequency_cm-1": 140, "symmetry": "B (⊥ b)", "relative_intensity": 55, "raman_active": true, "kinetic_energy": "La 45%, S 33%, Ge 21%"}, {"frequency_cm-1": 143, "symmetry": "A (∥ b)", "relative_intensity": 2, "raman_active": true, "kinetic_energy": "S 58%, Ge 26%"}, {"frequency_cm-1": 146, "symmetry": "A (∥ b)", "relative_intensity": 0, "raman_active": true, "kinetic_energy": "La 44%, S 33%, Ge 19%"}, {"frequency_cm-1": 151, "symmetry": "B (⊥ b)", "relative_intensity": 15, "raman_active": true, "kinetic_energy": "S 89%", "motion": "turns GeS₄ groups"}, {"frequency_cm-1": 170, "symmetry": "A (∥ b)", "relative_intensity": 2, "raman_active": true, "kinetic_energy": "S 88%", "motion": "turns GeS₄ groups"}, {"frequency_cm-1": 176, "symmetry": "B (⊥ b)", "relative_intensity": 6, "raman_active": true, "kinetic_energy": "S 97%", "motion": "turns GeS₄ groups"}, {"frequency_cm-1": 187, "symmetry": "A (∥ b)", "relative_intensity": 8, "raman_active": true, "kinetic_energy": "S 91%", "motion": "stretches La–S"}, {"frequency_cm-1": 191, "symmetry": "A (∥ b)", "relative_intensity": 58, "raman_active": true, "kinetic_energy": "S 86%", "motion": "bends GeS₄ groups"}, {"frequency_cm-1": 199, "symmetry": "B (⊥ b)", "relative_intensity": 6, "raman_active": true, "kinetic_energy": "S 91%", "motion": "bends GeS₄ groups"}, {"frequency_cm-1": 205, "symmetry": "B (⊥ b)", "relative_intensity": 1, "raman_active": true, "kinetic_energy": "S 89%", "motion": "bends GeS₄ groups"}, {"frequency_cm-1": 223, "symmetry": "A (∥ b)", "relative_intensity": 14, "raman_active": true, "kinetic_energy": "S 93%", "motion": "bends GeS₄ groups"}, {"frequency_cm-1": 227, "symmetry": "B (⊥ b)", "relative_intensity": 100, "raman_active": true, "kinetic_energy": "S 79%, Ge 19%", "motion": "bends GeS₄ groups"}, {"frequency_cm-1": 241, "symmetry": "A (∥ b)", "relative_intensity": 0, "raman_active": true, "kinetic_energy": "S 85%", "motion": "bends GeS₄ groups"}, {"frequency_cm-1": 243, "symmetry": "B (⊥ b)", "relative_intensity": 22, "raman_active": true, "kinetic_energy": "S 87%", "motion": "bends GeS₄ groups"}, {"frequency_cm-1": 258, "symmetry": "A (∥ b)", "relative_intensity": 0, "raman_active": true, "kinetic_energy": "S 90%", "motion": "bends GeS₄ groups"}, {"frequency_cm-1": 268, "symmetry": "B (⊥ b)", "relative_intensity": 18, "raman_active": true, "kinetic_energy": "S 88%", "motion": "bends GeS₄ groups"}, {"frequency_cm-1": 371, "symmetry": "A (∥ b)", "relative_intensity": 0, "raman_active": true, "kinetic_energy": "S 91%", "motion": "stretches Ge–S"}, {"frequency_cm-1": 376, "symmetry": "B (⊥ b)", "relative_intensity": 12, "raman_active": true, "kinetic_energy": "S 94%", "motion": "stretches Ge–S"}, {"frequency_cm-1": 383, "symmetry": "A (∥ b)", "relative_intensity": 73, "raman_active": true, "kinetic_energy": "S 68%, Ge 31%", "motion": "stretches Ge–S antisymmetrically"}, {"frequency_cm-1": 385, "symmetry": "B (⊥ b)", "relative_intensity": 3, "raman_active": true, "kinetic_energy": "S 70%, Ge 30%", "motion": "stretches Ge–S antisymmetrically"}, {"frequency_cm-1": 394, "symmetry": "A (∥ b)", "relative_intensity": 7, "raman_active": true, "kinetic_energy": "S 75%, Ge 25%", "motion": "stretches Ge–S antisymmetrically"}, {"frequency_cm-1": 399, "symmetry": "B (⊥ b)", "relative_intensity": 34, "raman_active": true, "kinetic_energy": "S 69%, Ge 30%", "motion": "stretches Ge–S antisymmetrically"}, {"frequency_cm-1": 419, "symmetry": "B (⊥ b)", "relative_intensity": 80, "raman_active": true, "kinetic_energy": "S 65%, Ge 35%", "motion": "stretches Ge–S antisymmetrically"}, {"frequency_cm-1": 420, "symmetry": "A (∥ b)", "relative_intensity": 0, "raman_active": true, "kinetic_energy": "S 64%, Ge 35%", "motion": "stretches Ge–S antisymmetrically"}]}, "ground_state": {"method": "r²SCAN+rVV10", "program": "dft", "energy_above_hull_meV_per_atom": 0, "magnetic_order": "none"}, "notes_on_the_results": {"notes": ["The Born charges, as means over directions and each element's atoms, are 1.35 for K, 3.58 for La, 2.32 for Ge and −1.81 for S. A line's dipole needn't follow from the mean Born charges, since their principal values run from 1.16 to 1.71 for K, from 2.35 to 4.61 for La, from 1.58 to 2.93 for Ge and from −2.48 to −1.07 for S."]}, "run_times": {"this_property": ["r²SCAN+rVV10 finite-difference Γ-point phonons with their ground state (14 atoms, 48 k-points): 2.7 min on 16 vCPUs (AMD EPYC).", "r²SCAN DFPT permittivity and Born charges with their ground state (14 atoms, 48 k-points, further k-points of its own for the field's response): 25 s on 16 vCPUs (AMD EPYC).", "Together these used 50 vCPU-minutes."]}}